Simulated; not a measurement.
{"formula": "MgZn3O4", "space_group": "Cm", "property": "surface energy and band edges", "of": {"face": "(0 1 0)", "termination": "MgZn3O4, with MgZn3O4 at 1.62 Å beneath it as cut"}, "method": {"name": "r²SCAN on a slab, with HSE06 for the band edges that are marked so", "program": "dft", "known_error": "In our tests on ten faces, ionisation energies were on average 0.4 eV off in HSE06 and 0.8 in r²SCAN, and up to 1.1 and 1.7 too low (MgO), and seven faces' affinities 0.3 and 0.4 eV off on average, and up to 0.9 and 1.2; the surface energy is untested."}, "notes": ["The cut breaks 10.3 Zn–O (1.97 to 1.98 Å) and 3.4 Mg–O (1.96 Å) bonds per nm², for the two new faces together.", "The slab is bare and stoichiometric. A learned potential (PET-OMat) chose its cut and starting positions, from which r²SCAN relaxed it, with its middle held. A reconstruction may have been missed.", "The remaining notes are on the crystal's structure and ground state.", "The gap of an oxide of Zn, Cd, In or tetravalent Sn in r²SCAN is often half the real one."], "values": {"surface_energy_J_per_m2": 1.26, "ionisation_energy_eV": 5.97, "electron_affinity_eV": 4.15, "ionisation_energy_hse06_eV": 6.81, "electron_affinity_hse06_eV": 3.73, "gap_at_face_eV": 1.82, "tensile_surface_stress_averaged_over_directions_N_per_m": -0.6, "outer_atoms_move_out_from_slab_middle_A": {"Mg": -0.07, "Zn": -0.25, "O": -0.01}}, "structure": {"cell": {"a": 11.784, "b": 3.25, "c": 5.609, "beta": 118.43}, "sites": [["Mg", "2a", 0, 0, 0], ["Zn", "2a", 0.2474, 0, 0.9094], ["Zn", "2a", 0.4985, 0, 0.495], ["Zn", "2a", 0.7481, 0, 0.4147], ["O", "2a", 0.0565, 0, 0.7219], ["O", "2a", 0.3064, 0, 0.3042], ["O", "2a", 0.5571, 0, 0.2204], ["O", "2a", 0.8096, 0, 0.8084]], "relaxed_in": "r²SCAN", "starting_structure": "a calculated one from the Materials Project", "slab": {"atoms": 88, "thickness_A": 17.9, "surface_cell": {"a": 5.61, "b": 10.36, "gamma": 90.0}}}, "ground_state": {"method": "r²SCAN", "program": "dft", "energy_above_hull_meV_per_atom": 25, "magnetic_order": "none"}, "run_times": {"this_property": ["The learned potential PET-OMat, first guess at the structure, which DFT may not use (8 atoms): 8 s on 4 vCPUs (Intel Xeon).", "The learned potential PET-OMat, screening and relaxations of candidate slabs, 4 runs (at most 128 atoms): from 28 s (1 face) to 3.3 min (14 faces) on 16 vCPUs, summing to 5.1 min.", "r²SCAN single point, 12 runs: from 6 s (8 atoms, 120 k-points) to 97 s (48 atoms, 14 k-points, cell with vacuum) on 4 vCPUs, summing to 7.3 min.", "r²SCAN single point, 8 runs: from 16 s (56 atoms, 6 k-points, cell with vacuum) to 2.6 min (40 atoms, 153 k-points, cell with vacuum) on 16 vCPUs (AMD EPYC), summing to 7.7 min.", "r²SCAN relaxation in a fixed cell, 5 runs (cell with vacuum): from 10 s (32 atoms, 9 k-points, 5 steps) to 59 s (88 atoms, 6 k-points, 4 steps) on 16 vCPUs (AMD EPYC), summing to 2.2 min.", "r²SCAN relaxation in a fixed cell (56 atoms, 6 k-points, cell with vacuum, 4 steps): 64 s on 4 vCPUs (Intel Xeon 6975P-C).", "r²SCAN single point with band energies, 3 runs: from 5 s (8 atoms, 80 k-points, bands at 1 k-point) to 98 s (48 atoms, 16 k-points, bands at 20 k-points, cell with vacuum) on 4 vCPUs (AMD EPYC), summing to 1.8 min.", "r²SCAN single point with band energies, 2 runs (cell with vacuum): 54 s (48 atoms, 14 k-points, bands at 23 k-points) and 97 s (88 atoms, 8 k-points, bands at 22 k-points) on 16 vCPUs (AMD EPYC).", "HSE06 single point with band energies (8 atoms, 108 k-points, bands at 1 k-point): 15 s on 16 vCPUs (AMD EPYC).", "HSE06 single point, 3 runs (cell with vacuum): from 3.8 min (32 atoms, 4 k-points) to 12 min (56 atoms, 6 k-points) on 16 vCPUs (AMD EPYC), summing to 20 min.", "Together these used 11 vCPU-hours.", "These runs were for 5 cuts of its faces together."]}}